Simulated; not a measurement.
{"formula": "BaScTe3", "space_group": "Pnma", "property": "electric field gradients and quadrupole couplings", "method": {"name": "r²SCAN+rVV10", "program": "dft", "known_error": "In our tests on 74 crystals, 83 quadrupole couplings of various elements lay typically 10% from the measured ones, and within 25% four times in five, though small ones can be far off."}, "notes": ["The gradients are for atoms at rest. Vzz is the tensor's principal value of largest size. A coupling is the size of eQVzz/h, for the isotope's tabulated quadrupole moment Q (Stone, IAEA, INDC(NDS)-0833, 2021). A site's number counts its element's sites in the structure's order.", "Spin–orbit coupling is left out, which can move the gradients at and beside Te. In our tests it moved some heavy elements' by next to nothing, and Bi's in Bi₂Se₃ by over half."], "caution": "Some of these results are doubtful; see the notes after them.", "values": {"sites": {"Ba": {"Vzz_1e21_V_per_m2": -1.22, "asymmetry": 0.64, "isotope": "137Ba", "quadrupole_coupling_size_MHz": 6.95, "highest_NQR_line_MHz": 3.7}, "Sc": {"Vzz_1e21_V_per_m2": -1.38, "asymmetry": 0.63, "Vzz_axis": "towards a neighbouring Te", "isotope": "45Sc", "quadrupole_coupling_size_MHz": 7.33, "highest_NQR_line_MHz": 1.51}, "Te1": {"Vzz_1e21_V_per_m2": -8.89, "asymmetry": 0.15}, "Te2": {"Vzz_1e21_V_per_m2": 17.4, "asymmetry": 0.77}, "Te3": {"Vzz_1e21_V_per_m2": 7.8, "asymmetry": 0.07}}}, "structure": {"cell": {"a": 9.428, "b": 4.368, "c": 16.062}, "sites": [["Ba", "4c", 0.0769, 0.25, 0.1747], ["Sc", "4c", 0.3391, 0.25, 0.9452], ["Te", "4c", 0.2055, 0.25, 0.7863], ["Te", "4c", 0.3375, 0.25, 0.5087], ["Te", "4c", 0.4724, 0.25, 0.1077]], "relaxed_in": "r²SCAN+rVV10", "starting_structure": "a calculated one from the Alexandria database"}, "ground_state": {"method": "r²SCAN+rVV10", "program": "dft", "energy_above_hull_meV_per_atom": 81, "magnetic_order": "none"}, "notes_on_the_results": {"notes": ["At Ba, Te1, Te2 and Te3, a coarser mesh of k-points may change the gradient by up to a quarter, or by 0.04 × 10²¹ V/m² where it is small."]}, "run_times": {"this_property": ["r²SCAN+rVV10 single point with electric field gradients, 2 runs (20 atoms): 33 s (162 k-points) and 55 s (300 k-points) on 16 vCPUs (Intel Xeon)."]}}